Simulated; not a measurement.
{"formula": "MoO2(HPO4)·H2O", "space_group": "P2_1/m", "property": "large polarons", "method": {"name": "r²SCAN+rVV10, by Fröhlich's model and Feynman's solution of it, from the band masses, the Born charges and the vibrations at Γ, with the response to a field in r²SCAN", "program": "dft", "known_error": "In our tests on six simple semiconductors and halides, the electrons' coupling lay within 20% of the value that follows from measurements in five (listed by Devreese, arXiv:cond-mat/0004497) and was half of it in CuCl (whose measured phonon we took from memory), and holes, edges of d or f bands and compounds of Pb, Bi or Po weren't tested."}, "notes": ["Masses are in electron masses, at the polar phonons' energy from each band edge, and α is the Fröhlich coupling. The model leaves out short-range forces, which can trap a carrier whatever its α.", "Here k is in the reciprocal vectors of the cell that is given.", "The remaining notes are on the crystal's structure and ground state.", "In a wide-gap oxide of Ti, V, Nb, Ta, Mo or W, the gap in r²SCAN+rVV10 is typically 0 to 15% below the measured edge of absorption, by our tests."], "caution": "Some of these results are doubtful; see the notes after them.", "structure": {"cell": {"a": 6.652, "b": 6.317, "c": 6.994, "beta": 110.7}, "sites": [["Mo", "2e", 0.2228, 0.25, 0.3351], ["H", "2e", 0.5008, 0.25, 0.8021], ["H", "2e", 0.7542, 0.25, 0.2047], ["H", "2e", 0.8429, 0.25, 0.4445], ["P", "2e", 0.8394, 0.25, 0.8342], ["O", "2e", 0.0421, 0.25, 0.0184], ["O", "2e", 0.2896, 0.25, 0.5952], ["O", "2e", 0.4603, 0.25, 0.2989], ["O", "2e", 0.6458, 0.25, 0.9125], ["O", "2e", 0.8841, 0.25, 0.325], ["O", "4f", 0.1765, 0.5602, 0.3073]], "relaxed_in": "r²SCAN+rVV10", "starting_structure": "a measured one, of the deuterated compound, from the Crystallography Open Database"}, "values": {"electron_frohlich_coupling": null, "electron_polaron_binding_meV": null, "electron_polaron_mass_m_e": null, "hole_frohlich_coupling": null, "hole_polaron_binding_meV": null, "hole_polaron_mass_m_e": null, "mean_longitudinal_polar_phonon_meV": null}, "ground_state": {"method": "r²SCAN+rVV10", "program": "dft", "energy_above_hull_meV_per_atom": 0, "magnetic_order": "none"}, "notes_on_the_results": {"notes": ["A vibration at Γ is imaginary, at 209i cm⁻¹, so the crystal would distort. That vibration's kinetic energy is 84% H and 15% O.", "ε∞ is 2.89. What follows is for the undistorted crystal, and leaves out any vibration that stays imaginary with the long wave's own field. By the others, 1/ε∞ − 1/ε₀, as a mean over directions, is 0.208. The longitudinal polar modes that screen most lie between 23 and 156 meV. One mean stands for them only roughly. Of all this, only ε∞ counts as a value.", "Electrons, at a point near k = (0.47, 0.37, −0.51): the conductivity mass is 3.0, and α uses ⟨√m⟩² = 3.8. Summed over the polar modes, α is 6.05, and with a mean phonon of 67 meV the length √(ħ/2mω) is 3.9 Å. The polaron is bound by 452 meV, and its mass is 94. With the band's anisotropy, the coupling is taken to add to the polaron's mass as α = 8.00 would in a round band. By direction and band, the masses run from about 1.8 to 11 or more, so one mass stands for them only roughly. The polaron's binding and mass are unsure, since so strongly coupled a carrier may well trap itself and hop, which a large polaron's model doesn't describe. None of these numbers for the electrons counts as a value, since the crystal would distort.", "Holes, at a point near k = (0.24, 0, −0.4): the conductivity mass is 4.4, and α uses ⟨√m⟩² = 7.7. Summed over the polar modes, α is 8.07, and with a mean phonon of 68 meV the length √(ħ/2mω) is 2.7 Å. The polaron is bound by 671 meV, and its mass is 2300. With the band's anisotropy, the coupling is taken to add to the polaron's mass as α = 13.64 would in a round band. By direction and band, the masses run from about 1.9 to 62 or more, so one mass stands for them only roughly. The polaron's binding and mass are unsure, since so strongly coupled a carrier may well trap itself and hop, which a large polaron's model doesn't describe. None of these numbers for the holes counts as a value, since the crystal would distort."]}, "run_times": {"this_property": ["r²SCAN+rVV10 finite-difference Γ-point phonons with their ground state (24 atoms, 36 k-points): 2.0 min on 16 vCPUs (AMD EPYC).", "r²SCAN DFPT permittivity and Born charges with their ground state (24 atoms, 36 k-points, further k-points of its own for the field's response): 21 s on 16 vCPUs (AMD EPYC).", "r²SCAN+rVV10 single point with band energies, 4 runs (24 atoms, 36 k-points): from 6 s (bands at 10 k-points) to 19 s (bands at 393 k-points) on 16 vCPUs (AMD EPYC), summing to 45 s.", "r²SCAN+rVV10 single point with band energies (24 atoms, 36 k-points, bands at 1 k-point): 8 s on 4 vCPUs (AMD EPYC).", "Together these used 51 vCPU-minutes."]}}